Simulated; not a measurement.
{"formula": "K2PuF6", "space_group": "Immm", "property": "orbital make-up of the electronic states", "method": {"name": "r²SCAN+U (U = 1 eV on Pu), with Löwdin's projections of the states", "program": "dft", "known_error": "We haven't tested it with a U on an f shell, and without a U another choice of orbitals often changes a share by 10 to 60% of itself, and typically moves a centre by 0.1 eV, or by 0.3 for an early metal's d and 0.7 for a metal's p."}, "notes": ["The DFT code projects the states on free atoms' orbitals, made orthogonal by Löwdin's method, and our own script averages over energy, so counts and shares are approximate.", "A shell's centre is the mean energy of the middle 80% of its filled states, over all its element's atoms, and its marks are the means around their 10% and 90% points. Its count includes its share of the bonds, so a formally empty shell has one too.", "What a shell has below the lowest energy that is counted, as in the 2s bands of N, O and F, is left out, so its count can be short.", "Energies are from the valence-band top, and states are counted down to −12 eV, or −17 for K 3p. A shell may have gaps between its marks, so its centre is a mean and needn't be a level. Weight in a distant band can pull a mark far out, and the centre too.", "The U lowers the filled states of the shell that it acts on and raises the empty ones, so these figures depend on its size.", "In reality the 5f states of Pu are much changed by spin–orbit coupling and by correlation, which are left out, so their figures are only a rough guide.", "The shares of the highest filled and the lowest empty state are means over any states that are degenerate with them. Those within 0.3 eV can differ, since a flatter band nearby can outweigh that state.", "The rest of the states lies in shells that aren't named, such as most elements' outer s, or in no orbital, as between the atoms. Most metals' empty p shells aren't projected on, so their neighbours' counts and shares take in part of that weight.", "The d shell of Pu is wide enough to take in part of the neighbours' states, so its weight in the filled states can be too high.", "The remaining notes are on the crystal's structure and ground state.", "r²SCAN+U can choose the wrong magnetic order, or give one to a crystal that really has none."], "caution": "The crystal's structure or ground state is in some doubt; see the notes after the results.", "structure": {"cell": {"a": 4.048, "b": 6.057, "c": 12.364}, "sites": [["K", "4i", 0, 0, 0.3313], ["Pu", "2a", 0, 0, 0], ["F", "4h", 0, 0.2966, 0.5], ["F", "8l", 0, 0.2196, 0.1412]], "relaxed_in": "r²SCAN+U (U = 1 eV on Pu)", "starting_structure": "a calculated one, made by putting other elements into a structure from the Materials Project or the Crystallography Open Database and relaxing it with the learned potential PET-OMat"}, "values": {"filled_shells": {"K 3p": {"electrons_per_atom": 6.0, "centre_eV": -10.25, "lower_mark_eV": -10.3, "upper_mark_eV": -10.2}, "Pu 6d": {"electrons_per_atom": 1.1, "centre_eV": -3.54, "lower_mark_eV": -4.1, "upper_mark_eV": -2.6}, "Pu 5f": {"electrons_per_atom": 4.6, "centre_eV": -1.0, "lower_mark_eV": -3.0, "upper_mark_eV": -0.1}, "F 2p": {"electrons_per_atom": 5.6, "centre_eV": -2.49, "lower_mark_eV": -3.7, "upper_mark_eV": -1.6}}, "shares_within_0.3_eV_of_the_valence_band_top_percent": {"Pu 5f": 73, "F 2p": 24, "the rest": 2}, "shares_within_0.3_eV_of_the_conduction_band_bottom_percent": {"Pu 5f": 92, "F 2p": 7, "the rest": 2}, "shares_of_the_highest_filled_state_percent": {"Pu 5f": 69, "F 2p": 29, "the rest": 2}, "shares_of_the_lowest_empty_state_percent": {"Pu 5f": 93, "F 2p": 5, "the rest": 1}, "other_spins_edge_below_the_valence_band_top_eV": 1.33, "other_spins_edge_above_the_conduction_band_bottom_eV": 0.99, "top_and_bottom_have_opposite_spins": false}, "ground_state": {"method": "r²SCAN+U", "program": "dft", "energy_above_hull_meV_per_atom": 0, "magnetic_order": "ferromagnetic", "kind_of_order_is_decided_in_this_method": false}, "notes_on_the_results": {"notes": ["The highest energy at which K 3p holds most of the states is −10.11 eV, and the next band begins 5.85 eV above that.", "The remaining notes are on the crystal's structure and ground state.", "The ground state's moments on plutonium are the spins alone, without the orbital moments that spin–orbit coupling brings. The real moments on plutonium, and their order, may be quite different, or they may vanish.", "The magnetic order is undecided, since the lowest states are too close to rank with confidence.", "The gap depends on the order: in r²SCAN+U and on the same k-points, another state, with opposed spins and no net moment, has a gap that is 0.18 eV wider.", "An order of the f orbitals strains the crystal by up to 0.3% and shifts atoms by up to 0.03 Å, which is averaged out in the structure that is given.", "The electrons with a U may settle in several states, and this is the lowest that a search found in this cell."]}, "run_times": {"this_property": ["r²SCAN+U single point with density of states (9 atoms, 7×7×7 k-mesh, 15×15×15 k-mesh for the density of states, spin-polarised): 3.0 min on 16 vCPUs (Intel Xeon)."]}}